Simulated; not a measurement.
{"formula": "Sr3SnSe4", "space_group": "P4/mmm", "property": "Seebeck coefficient against doping and temperature", "of": {"carriers": "electrons"}, "method": {"name": "Boltzmann equation at a constant relaxation time, on HSE06's bands with spin–orbit coupling, as our own script fitted them to its levels and r²SCAN's", "program": "The DFT code and BoltzTraP2 26.3.1", "known_error": "In our tests on 16 doped crystals with gaps under 1 eV in r²SCAN, it missed 66 measured coefficients by 20 μV/K in the median, and nine in ten by under 70. Our checks add no k-points between the lines that a note describes, so a value can occasionally be off by several times what they show, above all where many bands cross near an edge, as in a supercell."}, "notes": ["Each mass is that of one parabolic band with as many electrons and the same conductivity or Seebeck coefficient. Those are of the electrons alone, and count the undoped crystal's own among them.", "While one sign of carrier conducts, the coefficient depends on how the relaxation time changes with energy, and not on its length. The second set of values has scattering in proportion to the density of states, which in doped crystals missed measurements by more, nearly always falling short, and sometimes had the wrong sign.", "Doping only moves the Fermi level in the static crystal's bands, which is crude at 10²¹ per cm³. Phonon drag and polarons are left out, and whether the crystal can be so doped or so heated isn't calculated."], "caution": "Some of these results are doubtful; see the notes after them.", "structure": {"cell": {"a": 4.371, "c": 12.399}, "sites": [["Sr", "1a", 0, 0, 0], ["Sr", "2h", 0.5, 0.5, 0.2531], ["Sn", "1b", 0, 0, 0.5], ["Se", "1c", 0.5, 0.5, 0], ["Se", "1d", 0.5, 0.5, 0.5], ["Se", "2g", 0, 0, 0.2532]], "relaxed_in": "r²SCAN+rVV10", "starting_structure": "a calculated one, made by putting other elements into a structure from the Materials Project or the Crystallography Open Database and relaxing it with the learned potential PET-OMat"}, "values": {"net_doping_per_cm3": [1e+18, 1e+19, 1e+20, 1e+21], "seebeck_coefficient_microvolt_per_K": {"300 K": [-417, -221, -55, null], "600 K": [-485, -288, -105, null], "900 K": [-510, -333, -148, null]}, "seebeck_coefficient_with_scattering_by_density_of_states_microvolt_per_K": {"300 K": [-393, -201, -39, null], "600 K": [-461, -264, -78, null], "900 K": [-477, -300, -109, null]}, "seebeck_coefficient_by_axis_microvolt_per_K": {"a": {"300 K": [-418, -222, -55, null], "600 K": [-486, -288, -105, null], "900 K": [-510, -333, -148, null]}, "c": {"300 K": [null, null, null, null], "600 K": [null, null, null, null], "900 K": [null, null, null, null]}}, "conductivity_over_relaxation_time_1e18_per_ohm_m_s": {"300 K": [0.16, 1.6, 13, null], "600 K": [0.14, 1.4, 13, null], "900 K": [0.13, 1.3, 12, null]}, "conductivity_over_relaxation_time_by_axis_1e18_per_ohm_m_s": {"a": {"300 K": [0.24, 2.4, 20, null], "600 K": [0.22, 2.1, 19, null], "900 K": [0.2, 1.9, 18, null]}, "c": {"300 K": [null, null, null, null], "600 K": [null, null, null, null], "900 K": [null, null, null, null]}}, "undoped_seebeck_coefficient_microvolt_per_K": {"600 K": 25, "900 K": 10}, "undoped_seebeck_coefficient_with_scattering_by_density_of_states_microvolt_per_K": {"600 K": 43, "900 K": 28}, "undoped_seebeck_coefficient_by_axis_microvolt_per_K": {"a": {"600 K": 25, "900 K": 10}, "c": {"600 K": null, "900 K": null}}, "undoped_conductivity_over_relaxation_time_1e18_per_ohm_m_s": {"600 K": 0.00094, "900 K": 0.032}, "undoped_conductivity_over_relaxation_time_by_axis_1e18_per_ohm_m_s": {"a": {"600 K": 0.0014, "900 K": 0.048}, "c": {"600 K": null, "900 K": null}}, "undoped_carriers_of_each_sign_per_cm3": {"600 K": 3200000000000000.0, "900 K": 1.2e+17}, "fermi_level_above_the_conduction_band_bottom_eV": {"300 K": [-0.06, 0.0, 0.13, null], "600 K": [-0.18, -0.06, 0.12, null], "900 K": [-0.31, -0.13, 0.1, null]}, "conductivity_mass_in_electron_masses": {"300 K": [0.17, 0.18, 0.21, null], "600 K": [0.19, 0.2, 0.23, null], "900 K": [0.22, 0.22, 0.24, null]}, "seebeck_mass_in_electron_masses": {"300 K": [0.55, 0.54, 0.4, null], "600 K": [0.47, 0.46, 0.41, null], "900 K": [0.45, 0.44, 0.43, null]}, "highest_power_factor_over_relaxation_time_1e10_W_per_m_K2_s": {"300 K": 8.5, "600 K": 16, "900 K": 35}, "doping_at_that_power_factor_per_cm3": {"300 K": 2e+19, "600 K": 4e+19, "900 K": 7e+20}, "seebeck_coefficient_at_that_power_factor_microvolt_per_K": {"300 K": -168, "600 K": -170, "900 K": -74}, "with_a_coefficient_of_at_least_100_microvolt_per_K": {"highest_power_factor_over_relaxation_time_1e10_W_per_m_K2_s": {"900 K": 26}, "doping_at_that_power_factor_per_cm3": {"900 K": 9e+19}, "seebeck_coefficient_at_that_power_factor_microvolt_per_K": {"900 K": -159}}, "gap_of_these_bands_eV": 0.96}, "ground_state": {"method": "r²SCAN+rVV10", "program": "dft", "energy_above_hull_meV_per_atom": 23, "magnetic_order": "none"}, "notes_on_the_results": {"notes": ["The bands are r²SCAN's, corrected by a fit to HSE06's own levels at 40 k-points. Near the edges the fit misses a point that is left out of it by about 2 meV, on average.", "The bands have a gap of 0.96 eV, against a gap of 0.74 eV in r²SCAN with spin–orbit coupling. HSE06 was made self-consistent on a thin k-mesh, which can widen a narrow gap by about 0.05 eV.", "The sums count the calculated bands' states within 1.2 eV of the band edges, with BoltzTraP2's limit on the Fermi function's argument (fd._FD_XMAX) set to 60. For the second set, our script finds the mean squared velocity at each energy in bins of 0.005 meV, on up to eight randomly shifted k-meshes.", "BoltzTraP2 interpolated the bands from 347 k-points that symmetry leaves distinct, and misses further points near the edges by about 1 meV. The crystal's lattice planes lie up to 12.4 Å apart, so each k-point near a band edge was put on a line of 16 across the zone, at right angles to those planes. As a check, the sums were repeated with lines of half as many, and with a Fourier series that is smoother from one line to the next, each time with other random shifts. That changes the given tables of Seebeck coefficients and conductivities by 3% or less, with a coefficient's size taken as at least 86 μV/K and at most 500. Any that it changes by over 5%, or doesn't give, is null, as is an axis's coefficient wherever its conductivity is. So is any mass or power factor that rests on one, or itself changes by over 10%, or whose best doping isn't settled. The values along an axis are null wherever it conducts under 2% as well as the best, since the fit's errors of a few meV can exceed the bands' own dispersion along it.", "The undoped crystal's own electrons and holes change the coefficient by 10 μV/K or more up to 10¹⁸ per cm³ at 900 K, and the second set's often at heavier doping and lower temperature too. Those values hang on the gap, and on giving electrons and holes the same relaxation time.", "The undoped values hang on the gap, and the coefficient above all on the assumption that electrons and holes have the same relaxation time. At 600 K they hold only for a perfect crystal, since a real one's defects can outnumber so few carriers. At 300 K so few carriers cross the gap that they aren't given.", "A Seebeck coefficient is also null where the Fermi level would lie over 0.5 eV beyond the gap, which wasn't calculated.", "The values without an axis are for grains of all orientations side by side. It can conduct under 5% as well along c as it does at best, so the coefficient there is of little use, and a few carriers of the other sign can set it.", "The highest power factor is sought among the dopings of 10¹⁷ to 10²¹ per cm³ that give the coefficient the carriers' own sign, and leave the Fermi level within 0.5 eV of the gap. At 900 K it is still rising at one of those limits. At 900 K its coefficient is under 100 μV/K in size, so the carriers' own conduction of heat would leave a poor thermoelectric.", "The remaining notes are on the crystal's structure and ground state.", "At its size, the gap in r²SCAN+rVV10 is typically 20 to 40% too narrow, by our tests, and can be under half the real one."]}, "run_times": {"this_property": ["r²SCAN single point, 2 runs (8 atoms): 6 s (36 k-points) and 9 s (144 k-points) on 4 vCPUs (AMD EPYC).", "r²SCAN single point with band energies, 2 runs (8 atoms, 100 k-points): 9 s (bands at 16 k-points) and 17 s (bands at 69 k-points) on 4 vCPUs (AMD EPYC).", "r²SCAN+SOC single point with band energies, 5 runs (8 atoms, 100 k-points): from 9 s (bands at 6 k-points) to 41 s (bands at 86 k-points) on 16 vCPUs (Intel Xeon), summing to 2.2 min.", "r²SCAN+SOC single point with band energies (8 atoms, 100 k-points, bands at 3 k-points): 47 s on 4 vCPUs (Intel Xeon).", "Gaussian-process model of a hybrid's correction to the bands, 3 runs: 1 to 2 s each on 4 vCPUs (Intel Xeon), summing to 4 s.", "HSE06+SOC single point with band energies, 2 runs (8 atoms, 16 k-points, light settings): 3.6 min (bands at 15 k-points) and 3.9 min (bands at 19 k-points) on 16 vCPUs (Intel Xeon).", "r²SCAN+SOC single point with band energies, 2 runs (8 atoms, 100 k-points): 21 s (bands at 72 k-points) and 21 s (bands at 71 k-points) on 16 vCPUs (Intel Xeon).", "BoltzTraP2, band interpolation and Boltzmann transport, 3 runs (8 atoms, 3 bands): from 8 s (240 irreducible k-points) to 9 s (347 irreducible k-points) on 4 vCPUs (Intel Xeon), summing to 25 s.", "Together these used 2.9 vCPU-hours."]}}